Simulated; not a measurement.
{"formula": "BaLa2PtO5", "space_group": "P4/mbm", "property": "core-level binding energy in X-ray photoemission", "of": {"line": "O 1s"}, "method": {"name": "HSE06 without the valence electrons' spin–orbit coupling, with a core electron taken out of one atom in a supercell of 36 atoms, and the valence electrons relaxed (ΔSCF)", "program": "dft", "known_error": "In our tests without moments, this calculation in HSE06 missed 25 measured lines of B to Ti by 0.45 eV on average, mostly on the low side."}, "notes": ["The hole leaves the supercell charged. The DFT code adds 0.48 eV for its periodic images, with the electrons' permittivity of 5.2 to 5.5 that it gives in r²SCAN.", "Counted from the valence band's top, an energy tells as much of that top as of the atom's charge, and a spectrum that is counted from the Fermi level would lie higher.", "The sites of O are numbered as the structure lists them, and a value without a site is the mean over its atoms.", "The energies are the calculation's own, with no measured line to set their scale. In the supercell, the DFT code's search for a lower state of the electrons was off. Satellites, vibrations and surfaces are left out.", "The remaining notes are on the crystal's structure and ground state.", "In our tests on compounds of Rh, Ir, Pd, Pt or Au with oxygen or a halogen, the gap in r²SCAN was typically 30 to 50% narrower than HSE06's, which may itself be too wide.", "With spin–orbit coupling a gap in r²SCAN is usually too narrow, so it needn't be nearer the real one than the gap without."], "values": {"binding_energy_from_the_valence_band_top_eV": 527.4, "binding_energy_from_the_valence_band_top_by_site_eV": {"O1": 526.51, "O2": 527.63}, "counted_from": "the valence band's top"}, "structure": {"cell": {"a": 6.908, "c": 5.945}, "sites": [["Ba", "2a", 0, 0, 0], ["La", "4h", 0.1753, 0.6753, 0.5], ["Pt", "2d", 0, 0.5, 0], ["O", "2b", 0, 0, 0.5], ["O", "8k", 0.3586, 0.8586, 0.2464]], "relaxed_in": "r²SCAN", "starting_structure": "a measured one from the Crystallography Open Database"}, "ground_state": {"method": "r²SCAN", "program": "dft", "energy_above_hull_meV_per_atom": 0, "magnetic_order": "none"}, "notes_on_the_results": {"notes": ["The same calculation in plain r²SCAN gives a mean of 528.84 eV. Part of that difference is the core's own, and alike in all of the element's crystals."]}, "run_times": {"this_property": ["HSE06 single point (18 atoms, 16 k-points): 15 s on 16 vCPUs (AMD EPYC).", "r²SCAN DFPT permittivity and Born charges with their ground state (18 atoms, 72 k-points, further k-points of its own for the field's response): 16 s on 16 vCPUs (AMD EPYC).", "pydefect, image-charge correction: 2 s on 4 vCPUs (AMD EPYC).", "HSE06 ΔSCF core-level binding energy from a ground state and a spin-polarised core-hole run, 2 runs (36 atoms, 2×2×2 k-mesh): 7.4 to 15 min each on 16 vCPUs (AMD EPYC).", "r²SCAN single point (18 atoms, 16 k-points): 10 s on 4 vCPUs (AMD EPYC).", "r²SCAN ΔSCF core-level binding energy from a ground state and a spin-polarised core-hole run, 2 runs (36 atoms, 2×2×2 k-mesh): 24 to 37 s each on 16 vCPUs (AMD EPYC).", "Together these used 6.4 vCPU-hours."]}}